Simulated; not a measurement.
{"formula": "Mg2AlTi3S8", "space_group": "R-3m", "property": "electric field gradients and quadrupole couplings", "method": {"name": "r²SCAN", "program": "dft", "known_error": "In our tests on 74 crystals, none a known magnet or with a U, 83 quadrupole couplings lay typically 10% from the measured ones, but small ones can be far off, and in four salts with nearly degenerate d orbitals Fe's Mössbauer splittings were mostly 1.6 to 3 times too large."}, "notes": ["The gradients are those of the magnetic state, whose order, uneven filling of the orbitals or slight distortion can give a site a gradient or an asymmetry that the structure's symmetry forbids.", "The remaining notes are on the crystal's structure and ground state.", "Without a U, r²SCAN can turn an insulating sulfide or selenide with moments into a metal, as r²SCAN did GaV₄S₈ in our tests, though most such metals had no gap in HSE06 either.", "r²SCAN can give a metal moments that are too large, or that the real one lacks, and can choose the wrong order."], "caution": "Some of these results are doubtful; see the notes after them.", "structure": {"cell": {"a": 7.262, "c": 18.126}, "sites": [["Mg", "6c", 0, 0, 0.3749], ["Al", "3a", 0, 0, 0], ["Ti", "9d", 0.5, 0, 0.5], ["S", "6c", 0, 0, 0.241], ["S", "18h", 0.1513, 0.8487, 0.084]], "relaxed_in": "r²SCAN", "starting_structure": "a calculated one from the Alexandria database"}, "values": {"sites": null}, "ground_state": {"method": "r²SCAN", "program": "dft", "energy_above_hull_meV_per_atom": 69, "magnetic_order": "ferromagnetic", "kind_of_order_is_decided_in_this_method": false}, "notes_on_the_results": {"notes": ["The gradients are for atoms at rest. Vzz is the tensor's principal value of largest size, in 10²¹ V/m², and η its asymmetry. C_Q is the size of eQVzz/h, for ²⁷Al, which has spin 5/2 and Q = +146.6 mb (Stone, IAEA, INDC(NDS)-0833, 2021). A site's number counts its element's sites in the structure's order. None is given as a value, since a gradient at Al didn't settle.", "The gradient at Al didn't settle, since its Vzz of about −0.26 changes by 0.13 on a coarser mesh of k-points.", "Vzz at other sites: Mg +0.31, Ti +1.96 to +3.93 (with η = 0.99, so of unsure sign), S1 +0.44, S2 +1.67 to +2.08. Vzz at Ti and S1 is unsure, since it changes much with the k-points.", "At another element's site that isn't called unsure, a coarser mesh of k-points may change the gradient by up to a quarter, or by 0.04 × 10²¹ V/m² where it is small.", "The remaining notes are on the crystal's structure and ground state.", "The magnetic order is undecided, since an order that lay near or below parallel spins in rougher runs has no final run on this structure.", "A distortion to a lower symmetry strains the crystal by up to 0.5% and shifts atoms by up to 0.02 Å, which is averaged out in the structure that is given."]}, "run_times": {"this_property": ["r²SCAN single point with electric field gradients, 2 runs (28 atoms, spin-polarised): 4.8 min (96 k-points) and 7.4 min (192 k-points) on 16 vCPUs."]}}